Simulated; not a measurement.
{"formula": "YbB2O4Cl", "space_group": "P-1", "property": "relaxed structure and formation energy", "method": {"name": "r²SCAN", "program": "our DFT code", "known_error": "On oxides and halides in our tests, it missed measured formation enthalpies by 0.07 eV per atom and volumes by 1% on average. Its competing phases and elements may have used any of our builds. Put on one zero, their energies agreed within 0.13 meV per atom in nine of ten, but about one magnetic run in fifty ended in another state."}, "notes": ["The values with spin–orbit coupling rest on a further run, with no atom moved and the spins started along c. All the others leave it out. In our tests on six compounds, our DFT code and VASP differed by 0.01 eV per atom on average in the coupling's effect on the formation energy.", "The hull is built from a list of measured and predicted phases of these elements, in the same method. Most of those were relaxed by a learned potential and then loosely by DFT, which in a few left the potential's cell as it was.", "A label such as B1 counts that element's sites, in the structure's order.", "The formation energy is relative to fcc Yb, α-rhombohedral B, O₂ molecules and Cl₂ molecules.", "Our list of phases has no other structure of this formula, so none was compared.", "r²SCAN binds trivalent Yb too weakly, by about 0.6 eV for each Yb atom beyond its usual error, and divalent YbCl₂ by 0.4, in our tests against measurement. It also puts Yb's filled 4f levels too high, which narrows the gap of a compound of divalent Yb or closes it.", "Beside the open 4f shell of trivalent Ce, Eu or Yb, the gap in r²SCAN usually opens at the 4f levels, and was 4 to 8 times too narrow in our tests on five oxides.", "r²SCAN can choose the wrong magnetic order, or give one to a crystal that really has none."], "caution": "Some of these results are doubtful; see the notes after them.", "structure": {"cell": {"a": 4.226, "b": 6.25, "c": 7.928, "alpha": 83.53, "beta": 86.89, "gamma": 76.43}, "sites": [["Yb", "2i", 0.0809, 0.0687, 0.2139], ["B", "2i", 0.189, 0.346, 0.851], ["B", "2i", 0.3865, 0.44, 0.1984], ["O", "2i", 0.0523, 0.4619, 0.1821], ["O", "2i", 0.1329, 0.1567, 0.9291], ["O", "2i", 0.4433, 0.7692, 0.7858], ["O", "2i", 0.5065, 0.3658, 0.8173], ["Cl", "2i", 0.0902, 0.2138, 0.5383]], "relaxed_in": "r²SCAN", "before_relaxation": {"source": "a guess, made by putting other elements into another crystal's structure, and relaxing or resizing it with learned potentials", "space_group": "P-1", "cell": {"a": 4.276, "b": 6.222, "c": 7.895, "alpha": 83.46, "beta": 87.88, "gamma": 78.02}, "sites": [["Yb", "2i", 0.0613, 0.0785, 0.2159], ["B", "2i", 0.1802, 0.3481, 0.852], ["B", "2i", 0.3889, 0.4381, 0.196], ["O", "2i", 0.0563, 0.4611, 0.182], ["O", "2i", 0.117, 0.1593, 0.9309], ["O", "2i", 0.4526, 0.7719, 0.7852], ["O", "2i", 0.4928, 0.3708, 0.8226], ["Cl", "2i", 0.0911, 0.2167, 0.5409]]}}, "values": {"formation_energy_eV_per_atom": -2.724, "energy_above_hull_meV_per_atom": 38, "cohesive_energy_eV_per_atom": 6.11, "band_gap_eV": 0.25, "gap_is_direct": true, "least_direct_gap_eV": 0.25, "density_g_per_cm3": 4.83, "volume_Å3_per_atom": 12.64, "magnetic_order": "ferromagnetic", "kind_of_order_is_decided_in_this_method": false, "net_moment_μB_per_formula_unit": 1.0, "formation_energy_with_spin_orbit_eV_per_atom": -2.738, "band_gap_with_spin_orbit_eV": 0.27, "dimensions_of_bonding": 3, "is_polar": false, "nearest_neighbours_Å": {"B–O": 1.33, "Yb–O": 2.21, "Yb–Cl": 2.68}, "neighbours": {"Yb": "6 O (5 at 2.21 to 2.46 and 1 at 2.89 Å) and 2 Cl at 2.68 and 2.83 Å", "B1 and B2": "3 O at 1.33 to 1.40 Å", "O1": "2 B at 1.39 and 1.40 Å (129° apart) and 1 Yb at 2.42 Å", "O2 and O3": "1 B at 1.33 to 1.34 Å and 2 Yb at 2.21 to 2.46 Å", "O4": "2 B at 1.38 Å (126° apart) and 1 Yb at 2.89 Å", "Cl": "2 Yb at 2.68 and 2.83 Å (112° apart)"}, "shortest_distances_of_other_pairs_Å": {"Yb–B": 2.9, "Yb–Yb": 3.73}, "lowest_mixture_of_other_formulas": [{"formula": "B2O3", "space_group": "P3_121", "share_of_atoms": 0.417, "formation_energy_eV_per_atom": -2.544, "structure_is_from": "the Materials Project"}, {"formula": "YbBO3", "space_group": "C2/c", "share_of_atoms": 0.417, "formation_energy_eV_per_atom": -3.151, "structure_is_by_analogy": true}, {"formula": "YbCl3", "space_group": "C2/m", "share_of_atoms": 0.167, "formation_energy_eV_per_atom": -2.337, "structure_is_by_analogy": true}], "energy_above_that_mixture_meV_per_atom": 38}, "notes_on_the_results": {"notes": ["DFT reaches this structure both by itself and after a learned potential has taken the relaxation's first steps. No distortion of lower symmetry was looked for, except any that an order of spins or orbitals brings, so the crystal may be unstable against one.", "The lowest orders that were compared lie within 1 meV per magnetic atom of each other, so in this method the crystal would order only below about 10 K, if at all, unless other pairs of spins couple more strongly.", "Through its 6 O and 2 Cl, Yb shares edges with 2 Yb and 1 B, and corners with 2 Yb and 6 B. Through its 3 O, B1 shares corners with 4 Yb and 2 B (B–O–B 126 to 129°). Through its 3 O, B2 shares an edge with 1 Yb, and corners with 2 Yb and 2 B (B–O–B 126 to 129°).", "The relaxed crystal is itself among the listed phases, one built by analogy with a form of PrB₂O₄Cl.", "The magnetic order is undecided, since the lowest states are too close to rank with confidence.", "The band gap is direct, at Γ. Both edges of the gap belong to the minority spin. The valence bands are as high at a point near k = (0.14, 0.04, 0), to within 0.01 eV. The conduction bands are as low at the zone-boundary point k = (0, 0.5, 0), to within 0.01 eV. Here k is in the reciprocal axes of the conventional cell.", "Spin–orbit coupling changes the gap by at most a third, and on average narrows the direct gaps by under a third of the least one, so the bands are taken not to be inverted by it."]}, "run_times": {"relaxation_and_ground_state": ["The learned potential PET-MAD, first guess at the structure, which DFT may not use (16 atoms): 15 s on 4 vCPUs (AMD EPYC).", "Our DFT code, r²SCAN single point, 23 runs (spin-polarised): from 8 s (16 atoms, 64 k-points, light settings) to 57 s (16 atoms, 240 k-points) on 16 vCPUs (Intel Xeon), summing to 9.1 min.", "Our DFT code, r²SCAN single point (16 atoms, 64 k-points, light settings): 18 s on 4 vCPUs (Intel Xeon).", "Our DFT code, r²SCAN relaxation, 2 runs (16 atoms, spin-polarised): 25 s (48 k-points, 6 steps) and 1.8 min (192 k-points, 10 steps) on 16 vCPUs (Intel Xeon).", "Our DFT code, r²SCAN single point with band energies, 4 runs (16 atoms, spin-polarised): from 19 s (64 k-points, bands at 17 k-points) to 48 s (216 k-points, bands at 15 k-points) on 16 vCPUs (Intel Xeon), summing to 2.5 min.", "Our DFT code, r²SCAN+SOC single point with band energies, 2 runs (16 atoms, 64 k-points): 55 s (with a search for the band edges over many further k-points) and 86 s (bands at 17 k-points) on 16 vCPUs (Intel Xeon).", "Together these used 4.3 vCPU-hours."]}}